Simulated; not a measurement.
{"material": "amorphous Ge₁₉Ga₁₁Te₅₈Se₁₂", "family": "selector and phase-change alloys", "design": {"base": "Te", "second": "Ge", "second_percent": 19, "third": "Ga", "third_percent": 11, "fourth": "Se", "fourth_percent": 12}, "nominal_atomic_percent": {"Ga": 11.0, "Ge": 19.0, "Se": 12.0, "Te": 58.0}, "method": "One cell of this glass, which learned potentials quenched from the melt and DFT then relaxed. One cell's values scatter about the glass's. The melts were cooled under a load, which was chosen to bring six trial glasses near their measured densities. So fast a quench leaves more disorder than a real glass has, and the composition may really crystallise or unmix. VASP then calculated the cells in r²SCAN+rVV10 at one k-point, without spin. A cell counts as relaxed if no force is over 0.15 eV/Å. A learned potential proposes how the ions follow a strain or a field, and directions in which it slides are pinned. That can leave one cell's modulus a fifth too high. The moduli are Voigt's averages, an upper bound. Neighbours are counted within 0.4 Å of the sum of their covalent radii but not across four-membered rings, and their means are over the atoms. The mean bond length averages each kind of bond's median. The formation energy is from the elements' crystals and molecules, whose runs had their own cutoff and k-meshes, with no correction. The electrons' responses are plain r²SCAN's. The spectrum is of independent electrons on a finer mesh, with the empty bands raised by HSE06's shift. Tauc's line is fitted where α is 100,000 to 400,000 per cm. The index is at 1550 nm, from that spectrum alone. The index leaves out the defects' absorption, below the Tauc gap or under 0.25 eV in r²SCAN. A nearly gapless cell's index can be a fifth from the others'.", "check_against_measurements": {"summary": "Against measurements on chalcogenide films and glasses, this method's mean error, and its root-mean-square error in a change, were: density 3% low and 4% (32 cases, and 1 with no value); Young's modulus 14% low and 20% (32 cases); index 7% high and 11% (18 cases); dielectric constant κ 4% high and 24% (8 cases, and 2 with no value); Tauc gap 22% low and 29% (27 cases). Over amorphous materials of all sorts, they were 1% high and 2% for 50 bond lengths, and 1% high and 13% for 53 coordination numbers. Between like materials the Tauc gap did no better than predicting no change. There were too few cases to judge dielectric constant κ. No formation energy or thermal conductivity was compared.", "properties": {"density": {"bar": "met", "least_change_taken_as_resolved": "10%"}, "Young's modulus": {"bar": "missed, with an error in a change of 20%, against a bar of 13% and 44% for predicting no change", "least_change_taken_as_resolved": "22%"}, "refractive index": {"bar": "missed, with an error in a change of 11%, against a bar of 3.5% and 22% for predicting no change", "least_change_taken_as_resolved": "13%"}, "mean bond length": {"bar": "missed, with an error in a change of 2.7% among films, against a bar of 2% and 22% for predicting no change", "least_change_taken_as_resolved": "4%"}, "mean coordination number": {"bar": "missed, with an error in a change of 13% (15% among films), against a bar of 10% and 69% for predicting no change", "least_change_taken_as_resolved": "17%"}}, "failed": {"Tauc gap, between like materials": "an error in a change of 29%, against a bar of 9% and 24% for predicting no change"}}, "atoms_in_the_cell": {"Ga": 10, "Ge": 19, "Se": 12, "Te": 57}, "density_g_per_cm3": 5.337, "youngs_modulus_gpa": 21.936, "mean_coordination": 2.816, "mean_bond_length_angstrom": 2.656, "formation_energy_ev_per_atom": -0.073, "refractive_index": 4.404, "tauc_gap_ev": 0.578, "bulk_modulus_gpa": 16.449, "shear_modulus_gpa": 8.584, "hse06_gap_between_levels_at_gamma_ev": 0.644, "failures": ["It gave no response to a field. Its ε∞ was very uneven or far too large, as a level in the gap can make it, and is left out."], "structure_from_the_learned_potential": {"cubic_cell_side_angstrom": 14.729, "positions_angstrom": {"Ga": [[3.771, 2.195, 3.712], [2.598, 10.236, 1.521], [14.369, 0.492, 9.589], [14.554, 0.684, 2.856], [0.232, 11.563, 10.428], [0.304, 2.708, 12.572], [13.023, 12.804, 7.288], [6.165, 11.313, 9.603], [3.173, 13.777, 1.989], [11.312, 2.384, 8.029]], "Ge": [[3.566, 4.294, 11.981], [7.746, 9.751, 2.358], [8.82, 8.51, 9.231], [6.849, 0.783, 9.613], [5.38, 10.918, 13.485], [11.893, 2.371, 4.388], [11.674, 2.847, 11.553], [3.752, 6.176, 4.591], [9.02, 4.446, 8.972], [12.421, 7.964, 14.251], [0.23, 12.758, 14.208], [11.273, 14.688, 4.422], [0.476, 4.265, 4.614], [9.062, 3.585, 1.912], [10.202, 8.733, 5.29], [2.128, 8.959, 9.048], [9.381, 9.666, 12.574], [1.035, 7.732, 6.107], [12.318, 9.467, 8.112]], "Se": [[10.634, 8.463, 10.725], [0.239, 14.158, 7.551], [1.783, 11.234, 8.626], [3.504, 12.043, 0.212], [2.639, 10.065, 3.939], [13.417, 10.665, 6.139], [10.96, 13.904, 6.632], [11.369, 4.581, 9.182], [13.091, 13.578, 3.4], [13.392, 2.797, 2.598], [13.063, 2.776, 6.401], [1.15, 0.04, 0.9]], "Te": [[7.226, 12.84, 14.028], [11.625, 6.741, 6.291], [2.481, 12.953, 4.408], [12.184, 10.383, 13.376], [5.37, 10.635, 7.243], [4.863, 3.29, 9.884], [4.168, 12.205, 11.063], [6.275, 3.416, 14.139], [9.376, 1.102, 1.118], [2.237, 5.319, 6.623], [11.562, 10.555, 3.992], [6.411, 8.624, 0.349], [13.717, 6.799, 4.408], [12.407, 13.611, 14.028], [10.311, 7.34, 0.922], [7.161, 13.24, 6.537], [0.001, 7.842, 0.866], [8.211, 7.713, 3.965], [2.719, 4.488, 2.736], [8.691, 2.289, 7.539], [4.938, 8.94, 4.216], [0.273, 9.719, 12.322], [10.343, 4.688, 14.693], [9.998, 10.593, 1.443], [5.158, 14.635, 11.904], [0.887, 13.884, 11.53], [2.784, 8.434, 11.572], [8.058, 6.522, 7.725], [5.175, 2.532, 5.947], [2.66, 2.512, 13.651], [12.93, 1.635, 13.825], [4.268, 8.106, 7.879], [12.431, 11.746, 9.689], [8.194, 13.012, 9.281], [8.838, 14.533, 3.462], [14.692, 10.54, 1.669], [6.531, 4.347, 2.069], [1.819, 5.809, 10.78], [1.649, 1.003, 4.761], [9.221, 12.471, 12.145], [9.483, 10.258, 7.32], [14.318, 4.831, 14.029], [9.084, 1.995, 11.873], [14.592, 7.7, 8.587], [8.036, 4.461, 11.364], [6.211, 11.446, 3.474], [5.089, 0.746, 1.995], [5.237, 5.793, 13.221], [12.616, 6.202, 12.339], [11.774, 0.633, 9.974], [4.948, 14.487, 7.792], [0.189, 3.126, 9.99], [3.596, 8.022, 0.604], [9.972, 4.108, 4.266], [6.102, 5.017, 5.135], [3.202, 1.086, 10.138], [6.898, 9.152, 10.92]]}}, "structure_relaxed_by_dft": {"cubic_cell_side_angstrom": 14.742, "positions_angstrom": {"Ga": [[3.644, 2.292, 3.603], [2.532, 10.362, 1.521], [14.506, 0.494, 9.719], [14.474, 0.788, 2.805], [0.211, 11.522, 10.571], [0.416, 2.969, 12.509], [13.188, 12.683, 7.39], [6.246, 11.189, 9.598], [3.025, 13.897, 1.896], [11.242, 1.293, 7.657]], "Ge": [[3.668, 4.194, 11.928], [7.752, 9.745, 2.343], [8.969, 8.339, 9.314], [6.906, 0.564, 9.543], [5.282, 10.906, 13.519], [11.837, 2.447, 4.406], [11.359, 2.472, 11.341], [3.696, 6.358, 4.439], [9.124, 4.174, 9.304], [12.523, 8.026, 14.446], [14.602, 13.074, 14.177], [11.228, 0.042, 4.268], [0.493, 4.25, 4.666], [8.956, 3.775, 2.009], [10.261, 8.664, 5.282], [2.136, 8.952, 9.096], [9.625, 9.621, 12.621], [1.13, 7.82, 6.064], [12.41, 9.337, 8.093]], "Se": [[10.815, 8.35, 10.789], [0.288, 14.171, 7.652], [1.712, 11.22, 8.702], [3.413, 12.147, 0.184], [2.727, 10.273, 3.963], [13.46, 10.632, 6.128], [11.076, 13.842, 6.524], [11.452, 4.364, 9.873], [13.0, 13.651, 3.21], [13.326, 2.913, 2.602], [12.8, 2.772, 6.564], [1.006, 0.236, 0.791]], "Te": [[7.134, 12.893, 13.952], [11.782, 6.755, 6.356], [2.385, 13.08, 4.339], [12.317, 10.462, 13.493], [5.192, 10.821, 7.239], [5.325, 3.157, 10.096], [4.23, 12.158, 11.029], [6.319, 3.454, 14.215], [9.209, 1.305, 1.157], [2.331, 5.387, 6.532], [11.482, 10.588, 3.976], [6.324, 8.554, 0.449], [13.776, 6.791, 4.388], [12.172, 14.284, 13.847], [10.126, 7.505, 0.67], [7.287, 13.174, 6.437], [0.071, 7.907, 1.194], [8.222, 7.714, 3.984], [2.483, 4.57, 2.71], [8.721, 2.144, 7.626], [5.083, 9.295, 4.281], [0.285, 9.614, 12.387], [10.352, 4.78, 0.031], [9.976, 10.684, 1.423], [5.146, 14.612, 11.812], [0.933, 13.834, 11.692], [2.826, 8.303, 11.577], [8.366, 6.243, 7.881], [5.113, 2.596, 5.785], [2.715, 2.343, 13.534], [12.794, 2.226, 13.649], [4.203, 8.195, 7.707], [12.438, 11.66, 9.736], [8.288, 12.866, 9.207], [8.722, 14.66, 3.495], [14.677, 10.588, 1.888], [6.424, 4.555, 2.171], [2.061, 5.734, 10.522], [1.521, 1.106, 4.736], [9.197, 12.496, 12.144], [9.461, 10.081, 7.363], [0.305, 5.16, 13.963], [8.912, 1.695, 11.936], [14.673, 7.587, 8.562], [7.876, 4.273, 11.664], [6.388, 11.635, 3.463], [4.919, 0.866, 1.839], [5.167, 5.774, 13.295], [12.904, 6.247, 12.577], [11.853, 0.27, 10.031], [5.006, 14.375, 7.716], [0.155, 3.118, 9.908], [3.37, 8.071, 0.665], [9.876, 4.134, 4.392], [6.05, 5.097, 5.098], [3.377, 1.09, 9.82], [6.992, 9.035, 10.887]]}}, "run_times": ["melt and quench on a learned NEP in LAMMPS, and an anneal on PET-MAD-S 1.6, 6 runs (98 to 102 atoms): 867 to 1,553 s each on 4 vCPUs (AMD EPYC, Intel Xeon).", "r²SCAN+rVV10 relaxation in VASP, 6 runs (98 to 102 atoms): 784 to 1,822 s each on 16 vCPUs (AMD EPYC).", "r²SCAN response to a field in VASP, with no result, 2 runs: 93 to 129 s each on 16 vCPUs (AMD EPYC, Intel Xeon).", "r²SCAN+rVV10 elastic constants in VASP, 6 runs (98 to 102 atoms): 916 to 1,782 s each on 16 vCPUs (AMD EPYC, Intel Xeon).", "HSE06 levels in VASP, 4 runs (98 to 102 atoms): 257 to 379 s each on 16 vCPUs (AMD EPYC).", "r²SCAN optical spectrum in VASP, 4 runs (98 to 102 atoms): 720 to 1,036 s each on 16 vCPUs (AMD EPYC, Intel Xeon).", "r²SCAN response to a field in VASP, 2 runs (98 to 102 atoms): 2,437 to 2,774 s each on 16 vCPUs (AMD EPYC, Intel Xeon).", "r²SCAN+rVV10 force constants in VASP, 2 runs (98 to 102 atoms): 765 to 1,527 s each on 16 vCPUs (AMD EPYC)."]}